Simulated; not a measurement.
{"formula": "Cs3Ga2F9", "space_group": "P6_3/mmc", "property": "Raman spectrum", "method": {"name": "harmonic modes at Γ, from force constants, Born charges and Raman tensors by perturbation theory in r²SCAN, with Placzek's formula for a powder's areas at 532 nm and 300 K, off resonance", "program": "The DFT code, with our own scripts for the modes, their symmetries and their areas", "known_error": "In our tests on 40 insulators, half of 110 measured Raman lines were met within 1.4%, and nine in ten within 7%; the line of largest area was the one that is measured strongest in 8 of 10 crystals (whose spectra we took from memory), and no efficiency was set against a measured one."}, "notes": ["Strongest means of largest area. Widths aren't calculated, and a narrow line may stand taller.", "Only a few kinds of bond are examined in naming a mode's motion, so it may also stretch others.", "The remaining notes are on the crystal's structure and ground state.", "The gap of a halide in r²SCAN is typically 25 to 35% too narrow, by our tests."], "structure": {"cell": {"a": 6.309, "c": 14.702}, "sites": [["Cs", "2c", "1/3", "2/3", 0.25], ["Cs", "4f", "1/3", "2/3", 0.5665], ["Ga", "4e", 0, 0, 0.1533], ["F", "6h", 0.8695, 0.739, 0.25], ["F", "12k", 0.1481, 0.2962, 0.0955]], "relaxed_in": "r²SCAN", "starting_structure": "a calculated one from the Materials Cloud three-dimensional crystals database, as copied in the data set Massive Atomic Diversity"}, "values": {"lines_allowed_by_symmetry": 19, "strongest_line_cm-1": 573, "strongest_line_percent_of_area": 36, "strongest_line_efficiency_1e-9_per_cm_per_sr": 19, "total_efficiency_1e-9_per_cm_per_sr": 52, "lines": [{"frequency_cm-1": 35, "symmetry": "E2g", "area_percent_of_strongest": null, "kinetic_energy_and_motion": "Cs 51%, F 27%, Ga 21%"}, {"frequency_cm-1": 53, "symmetry": "A1g", "area_percent_of_strongest": 7, "kinetic_energy_and_motion": "Cs 100%"}, {"frequency_cm-1": 62, "symmetry": "E1g", "area_percent_of_strongest": "<1", "kinetic_energy_and_motion": "Cs 85%"}, {"frequency_cm-1": 71, "symmetry": "E2g", "area_percent_of_strongest": 9, "kinetic_energy_and_motion": "Cs 96%"}, {"frequency_cm-1": 93, "symmetry": "E1g", "area_percent_of_strongest": 3, "kinetic_energy_and_motion": "F 56%, Ga 29%; turns Ga₂F₉ groups"}, {"frequency_cm-1": 94, "symmetry": "E2g", "area_percent_of_strongest": 4, "kinetic_energy_and_motion": "Cs 52%, F 29%, Ga 20%"}, {"frequency_cm-1": 149, "symmetry": "E1g", "area_percent_of_strongest": 9, "kinetic_energy_and_motion": "F 63%, Ga 37%"}, {"frequency_cm-1": 152, "symmetry": "E2g", "area_percent_of_strongest": "<1", "kinetic_energy_and_motion": "F 99%; bends Ga₂F₉ groups"}, {"frequency_cm-1": 197, "symmetry": "E1g", "area_percent_of_strongest": 30, "kinetic_energy_and_motion": "F 100%; bends Ga₂F₉ groups"}, {"frequency_cm-1": 211, "symmetry": "A1g", "area_percent_of_strongest": 31, "kinetic_energy_and_motion": "F 58%, Ga 42%; bends Ga₂F₉ groups"}, {"frequency_cm-1": 212, "symmetry": "E2g", "area_percent_of_strongest": 23, "kinetic_energy_and_motion": "F 95%; bends Ga₂F₉ groups"}, {"frequency_cm-1": 302, "symmetry": "E2g", "area_percent_of_strongest": "<1", "kinetic_energy_and_motion": "F 75%, Ga 25%; bends Ga₂F₉ groups"}, {"frequency_cm-1": 305, "symmetry": "E1g", "area_percent_of_strongest": 1, "kinetic_energy_and_motion": "F 94%"}, {"frequency_cm-1": 310, "symmetry": "A1g", "area_percent_of_strongest": 6, "kinetic_energy_and_motion": "F 61%, Ga 39%; bends Ga₂F₉ groups"}, {"frequency_cm-1": 348, "symmetry": "E2g", "area_percent_of_strongest": 8, "kinetic_energy_and_motion": "F 100%; stretches Ga–F"}, {"frequency_cm-1": 470, "symmetry": "A1g", "area_percent_of_strongest": 37, "kinetic_energy_and_motion": "F 94%; stretches Ga–F symmetrically"}, {"frequency_cm-1": 525, "symmetry": "E1g", "area_percent_of_strongest": 8, "kinetic_energy_and_motion": "F 77%, Ga 23%; stretches Ga–F antisymmetrically"}, {"frequency_cm-1": 528, "symmetry": "E2g", "area_percent_of_strongest": 4, "kinetic_energy_and_motion": "F 74%, Ga 26%; stretches Ga–F antisymmetrically"}, {"frequency_cm-1": 573, "symmetry": "A1g", "area_percent_of_strongest": 100, "kinetic_energy_and_motion": "F 86%; stretches Ga–F symmetrically"}], "optical_modes_by_where_symmetry_allows_them": {"Raman": "5A1g + 6E1g + 8E2g", "infrared": "5A2u + 7E1u", "neither Raman nor infrared": "A1u + 2A2g + 6B1g + 2B1u + B2g + 5B2u + 6E2u"}, "mean_electronic_permittivity": 2.2}, "ground_state": {"method": "r²SCAN", "program": "dft", "energy_above_hull_meV_per_atom": 0, "magnetic_order": "none"}, "notes_on_the_results": {"notes": ["Its lines under 50 cm⁻¹ aren't counted among the strongest, in the shares or in the efficiencies. They lie close to the laser's own line, and their areas go nearly as the inverse square of an unsure frequency. As calculated, and in percent of the strongest line above 50 cm⁻¹, the area is 2 at 35 cm⁻¹.", "In the vibration at 573 cm⁻¹, with the largest move of an atom taken as 0.1 Å, the first-order changes of length include −0.01 to +0.12 Å for Ga–F (1.83 to 2.01 Å long, and changing most at 1.83) and −0.09 to 0.00 Å for Cs–F (3.04 to 3.49 Å long, and changing most at 3.13).", "For the three strongest lines above 50 cm⁻¹, the sites with at least 15% of the kinetic energy are: F2 (85%) in the A1g line at 573 cm⁻¹; F1 (94%) in the A1g line at 470 cm⁻¹; F2 (56%) and Ga (42%) in the A1g line at 211 cm⁻¹. An element's sites are numbered in the structure's order.", "A separate calculation of its harmonic spectrum, by frozen waves, found no imaginary mode at its own wavevectors."]}, "run_times": {"this_property": ["r²SCAN DFPT Γ-point phonons, permittivity and Born charges with their ground state (28 atoms, 32 k-points, further k-points of its own for the field's response): 65 s on 16 vCPUs (AMD EPYC).", "r²SCAN DFPT Raman tensors and χ⁽²⁾ with their ground state (28 atoms, 18 k-points, further k-points of its own for the field's response): 1.8 min on 16 vCPUs (Intel Xeon).", "Together these used 46 vCPU-minutes."]}}